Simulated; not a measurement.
{"formula": "Ba7Pd5", "space_group": "C2/m", "property": "plasma frequency and Fermi velocity", "method": {"name": "r²SCAN", "program": "The DFT code and BoltzTraP2 26.3.1", "known_error": "In our tests on 28 metals, its plasma frequencies missed the measured ones by 13% in the median and were mostly too high, most of all in the magnets Fe and FeSn, at 1.7 and 2.6 times the measured."}, "notes": ["BoltzTraP2 interpolated the bands from 946 irreducible k-points. The sums over the Fermi surface are at 300 K, without spin–orbit coupling. The plasma frequency is Drude's, unscreened. All electrons are taken to have one mean free path λ, which isn't calculated. Correlations that make electrons heavier are left out."], "values": {"plasma_frequency_eV": 2.25, "rms_fermi_velocity_1e5_m_per_s": 3.85, "resistivity_times_mean_free_path_1e-16_ohm_m2": 39.2, "lowest_plasma_frequency_eV": 1.88, "highest_plasma_frequency_eV": 2.56, "resistivity_times_mean_free_path_along_best_axis_1e-16_ohm_m2": 32.2, "resistivity_times_mean_free_path_along_worst_axis_1e-16_ohm_m2": 51.3}, "structure": {"cell": {"a": 15.04, "b": 4.475, "c": 13.631, "beta": 105.46}, "sites": [["Ba", "2a", 0, 0, 0], ["Ba", "4i", 0.1555, 0, 0.5513], ["Ba", "4i", 0.2398, 0, 0.8579], ["Ba", "4i", 0.4618, 0, 0.7155], ["Pd", "2d", 0, 0.5, 0.5], ["Pd", "4i", 0.1938, 0, 0.3114], ["Pd", "4i", 0.3839, 0, 0.0742]], "relaxed_in": "r²SCAN", "starting_structure": "a calculated one from the Alexandria database"}, "ground_state": {"method": "r²SCAN", "program": "dft", "energy_above_hull_meV_per_atom": 38, "magnetic_order": "none"}, "notes_on_the_results": {"notes": ["The plasma frequency is 2.56 eV at 7° from the normal to the bc plane, 2.27 along b and 1.88 at 7° from c, with a root mean square of 2.25. On their own k-mesh, these sums have 0.48 states per eV and atom at the Fermi level.", "The resistivity times λ is 32.2 × 10⁻¹⁶ Ω m² at 8° from the normal to the bc plane, 38.5 along b and 51.3 at 8° from c, with a harmonic mean of 39.2."]}, "run_times": {"this_property": ["r²SCAN single point with band energies, 7 runs (12 atoms, 120 k-points): from 19 s (bands at 56 k-points) to 69 s (bands at 946 k-points) on 16 vCPUs (AMD EPYC), summing to 5.4 min.", "BoltzTraP2, band interpolation and Boltzmann transport, 4 runs (12 atoms, 5 bands): from 2 s (56 irreducible k-points) to 4 s (946 irreducible k-points) on 4 vCPUs (Intel Xeon), summing to 10 s.", "Together these used 88 vCPU-minutes."]}}